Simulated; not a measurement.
{"material": "amorphous SiO₂/largely crystalline HfO₂ with an oxide layer of 50% Ga and 50% Y", "family": "dipole layers between amorphous silica and largely crystalline hafnia", "design": {"dopant": "Ga", "codopant": "Y", "share": 50}, "added_cations_1e14_per_cm2": {"Ga": 3.63, "Y": 3.63}, "method": "Learned potentials made this structure. NEP89 quenched the two films, and PET-MAD relaxed them, and then, with every mass set to 25 u, melted the middle of the stack at 5000 K, held it at 3200 K for 4.5 ps, cooled it to 1400 K in 9 ps and then to 100 K, and relaxed it. r²SCAN at 500 eV (PAW, Γ point, dipole correction) then relaxed it for up to 12 steps, towards 0.12 eV/Å. Atoms tagged 0 stayed where the potentials put them, and those tagged 2 moved as one body. The undoped stacks' and crystalline oxides' values were calculated beforehand in the DFT code, with the same PAW files. A threshold shift is the vacuum step of a blank, which is the same stack with a layer of HfO₂, less this stack's.", "check_against_measurements": "This method missed its check: for six elements, differences between mean shifts were 0.32 V off, where 0.25 was allowed and predicting no change gives 0.44. That supports a large change's direction, and not its size. The other quantities are unchecked. No measured shift was compared for Ga. Measured with Y alone, in other stacks: −0.14 V for 0.1 nm of its oxide, and −0.22 V for 0.7 nm (Zheng et al., IEEE Transactions on Electron Devices, 2022).", "limits": "There is no silicon channel, gate metal or fixed charge, and the layer was put at the interface by hand. The potentials have no explicit long-range electrostatics. PET-MAD's energies favour large dipoles more than r²SCAN's do, so it probably exaggerates differences between layers. The slab's free faces can set its gap. The melt's height is fixed by an assumed volume for each oxide, which the added thickness mostly repeats.", "note": "This is one small glass. Its step scatters from glass to glass by 0.6 to 1.2 V, depending on the layer, so only the mean of many is a prediction. A state's shares are as the DFT code divides it among the atoms, and another division would give other shares.", "zero_of_the_shifts": "The blank only adds HfO₂ to HfO₂, which should shift nothing, yet its vacuum step lies 0.26 ± 0.05 V from that of the stack with no layer, for an unknown cause. So the zero of these shifts is unsure by about that much, and those from the blank were mostly more negative than the measured ones. This layer's mean shift is negative from the blank and positive from the stack with no layer, so the calculation doesn't show which way it moves a threshold.", "threshold_shift_of_all_cells_V": {"mean": -0.249, "standard_error": 0.071, "cells": 126, "mean_from_the_stack_with_no_layer": 0.009}, "r2SCAN": {"vacuum_step_hafnia_less_silica_eV": -1.556, "slab_gap_eV": 4.103, "highest_filled_state_shares": {"O": 0.94, "Si": 0.01, "Hf": 0.02, "Ga": 0.02, "Y": 0.01}, "lowest_empty_state_shares": {"O": 0.4, "Si": 0.0, "Hf": 0.6, "Ga": 0.0, "Y": 0.0}, "threshold_shift_V": 0.032, "largest_force_left_eV_per_angstrom": 0.051, "dopants": {"Ga": {"effective_coordination_number": 3.85, "oxygen_bond_angstrom": 1.862, "share_of_its_oxygens_on_Si": 0.71, "share_of_its_oxygens_on_Hf": 0.21}, "Y": {"effective_coordination_number": 5.55, "oxygen_bond_angstrom": 2.273, "share_of_its_oxygens_on_Si": 0.36, "share_of_its_oxygens_on_Hf": 0.68}}, "Si_O_Si_bridges": 41, "oxygens_on_one_Si": 14, "O_O_bonds": 0}, "structure_from_the_learned_potentials": {"cell_angstrom": [10.5, 10.5, 29.0], "elements": "O Si Si O O O Si O O O O Si O Si Si O Si Si O O O Si Si O O O O O O O O O Si O O O Si Si O O O Si O O O O Si O Si O Si O O O O Si O O Si Si O O Si Si O O Si O Si O O O Hf O O Hf O O Hf O O O Hf Hf Hf O O Hf O O Hf O O Hf O O O Hf O O O O O O Hf Hf O O O O O O O O O O O Hf Hf O O O O O O Hf Hf O O Hf O O Hf Hf Hf O O O O Hf O Hf Hf Hf O O O Ga O Y O Y Ga Ga O Y Ga Y O O O O O O", "tags": "11011110011110101111101110110111100101000000001100000110011111001001000012212211222112212211122211111112211121121222122111212212221122222111122111111111111111111111", "positions_angstrom": [[1.462, 2.598, 9.942], [1.972, 8.116, 9.598], [0.545, 3.571, 9.054], [0.321, 2.809, 12.422], [10.36, 4.526, 10.115], [8.518, 1.885, 9.97], [3.591, 0.828, 11.848], [4.433, 6.752, 5.467], [5.133, 9.379, 5.963], [8.39, 10.028, 10.983], [4.866, 5.529, 9.705], [9.656, 5.652, 10.985], [7.489, 9.507, 13.573], [8.955, 9.348, 7.104], [7.058, 4.691, 14.876], [5.259, 4.156, 5.523], [0.556, 7.964, 12.132], [8.697, 9.937, 12.574], [1.634, 8.294, 13.256], [3.753, 0.692, 10.231], [8.811, 5.005, 12.174], [8.358, 6.497, 8.357], [4.55, 8.692, 11.512], [7.202, 2.363, 12.338], [4.154, 9.95, 12.5], [4.256, 7.725, 7.904], [8.868, 6.595, 9.908], [0.338, 6.393, 11.857], [6.817, 6.023, 8.281], [1.99, 1.004, 12.111], [9.61, 8.537, 12.746], [6.86, 6.35, 14.756], [5.248, 0.27, 9.71], [9.848, 2.943, 8.08], [9.446, 10.3, 8.318], [5.017, 7.417, 12.376], [4.066, 5.213, 5.901], [0.868, 1.825, 11.252], [5.896, 3.523, 7.933], [5.955, 1.586, 6.008], [10.474, 4.151, 5.79], [6.244, 3.152, 6.387], [1.408, 8.662, 8.14], [2.59, 8.597, 5.9], [10.284, 9.016, 6.178], [8.441, 7.936, 7.677], [7.219, 2.5, 10.74], [0.104, 0.6, 10.567], [6.064, 0.06, 6.621], [7.864, 3.404, 6.201], [1.165, 8.214, 6.607], [2.559, 4.74, 5.453], [1.379, 4.453, 7.956], [6.047, 1.546, 10.219], [4.086, 2.174, 12.597], [1.242, 4.994, 6.405], [0.971, 6.608, 6.436], [2.386, 6.555, 9.323], [9.582, 0.836, 15.026], [9.192, 0.412, 9.836], [5.645, 9.365, 10.46], [6.98, 4.025, 10.184], [9.262, 3.897, 6.865], [3.867, 6.323, 8.694], [3.289, 8.502, 10.482], [5.434, 0.229, 8.121], [4.122, 8.143, 6.306], [0.775, 8.502, 10.619], [6.134, 4.733, 8.994], [9.126, 5.378, 7.507], [7.634, 10.082, 6.464], [3.843, 5.244, 7.5], [7.463, 2.608, 17.419], [5.497, 7.748, 21.73], [5.496, 10.472, 21.536], [1.601, 9.064, 15.103], [8.997, 7.748, 21.728], [7.249, 5.262, 23.491], [0.185, 7.41, 17.941], [3.247, 3.401, 15.47], [8.999, 10.471, 21.537], [0.246, 2.821, 23.541], [8.997, 3.969, 23.118], [0.246, 2.357, 18.03], [2.228, 5.095, 15.723], [3.746, 5.262, 23.492], [8.995, 2.497, 21.728], [3.518, 7.71, 18.055], [3.746, 8.07, 23.543], [7.246, 2.82, 23.547], [8.823, 10.45, 19.441], [1.662, 8.623, 18.766], [1.962, 1.117, 17.818], [8.998, 9.218, 23.12], [0.247, 8.07, 23.543], [0.248, 0.013, 23.494], [8.936, 6.305, 17.785], [1.99, 4.89, 19.315], [4.111, 9.444, 18.881], [6.993, 9.407, 19.309], [7.016, 3.949, 18.984], [7.165, 8.962, 16.138], [0.298, 3.679, 19.624], [0.246, 5.263, 23.492], [1.997, 3.968, 23.118], [8.946, 4.945, 19.294], [7.273, 6.341, 19.896], [0.284, 0.881, 19.801], [7.247, 0.011, 23.494], [3.61, 6.402, 19.887], [9.191, 3.681, 17.68], [8.998, 5.222, 21.534], [5.311, 6.668, 17.942], [1.998, 10.471, 21.537], [5.497, 5.222, 21.535], [5.497, 2.497, 21.731], [5.716, 1.5, 17.781], [5.497, 3.969, 23.118], [7.246, 6.633, 22.018], [2.054, 6.197, 17.665], [0.112, 1.962, 15.549], [8.998, 1.203, 17.932], [1.997, 2.497, 21.729], [0.235, 7.429, 15.912], [3.747, 2.821, 23.544], [3.746, 1.382, 22.02], [5.457, 5.243, 19.404], [7.247, 8.07, 23.545], [1.996, 5.222, 21.535], [1.997, 9.218, 23.119], [7.299, 1.31, 19.964], [3.74, 1.239, 19.917], [0.246, 6.632, 22.017], [5.498, 9.219, 23.12], [0.245, 1.382, 22.018], [1.996, 7.749, 21.727], [3.747, 0.012, 23.495], [2.288, 0.328, 14.911], [3.903, 3.996, 18.934], [2.182, 10.448, 19.403], [0.261, 6.253, 19.724], [7.246, 1.383, 22.02], [3.746, 6.633, 22.017], [5.558, 0.315, 19.422], [8.58, 4.233, 14.697], [3.636, 6.065, 14.787], [9.393, 8.83, 18.439], [5.126, 6.258, 13.798], [5.869, 4.342, 13.755], [7.271, 7.753, 18.034], [8.084, 1.227, 15.57], [1.927, 2.242, 14.143], [9.87, 4.163, 13.416], [6.754, 10.46, 15.098], [10.067, 9.807, 15.391], [8.674, 7.932, 14.903], [5.718, 2.448, 13.434], [3.684, 2.422, 17.343], [5.515, 1.209, 14.766], [9.464, 0.669, 13.339], [0.924, 4.521, 14.393], [1.696, 3.768, 17.492], [3.022, 8.385, 16.301], [6.575, 3.953, 16.243]]}, "structure_after_r2SCAN": {"cell_angstrom": [10.5, 10.5, 29.0], "elements": "O Si Si O O O Si O O O O Si O Si Si O Si Si O O O Si Si O O O O O O O O O Si O O O Si Si O O O Si O O O O Si O Si O Si O O O O Si O O Si Si O O Si Si O O Si O Si O O O Hf O O Hf O O Hf O O O Hf Hf Hf O O Hf O O Hf O O Hf O O O Hf O O O O O O Hf Hf O O O O O O O O O O O Hf Hf O O O O O O Hf Hf O O Hf O O Hf Hf Hf O O O O Hf O Hf Hf Hf O O O Ga O Y O Y Ga Ga O Y Ga Y O O O O O O", "tags": "11011110011110101111101110110111100101000000001100000110011111001001000012212211222112212211122211111112211121121222122111212212221122222111122111111111111111111111", "positions_angstrom": [[1.453, 2.57, 9.914], [1.965, 8.109, 9.581], [0.545, 3.571, 9.054], [0.235, 2.773, 12.335], [10.353, 4.513, 10.121], [8.463, 1.879, 9.938], [3.541, 0.826, 11.783], [4.433, 6.752, 5.467], [5.133, 9.379, 5.963], [8.318, 10.0, 10.884], [4.862, 5.524, 9.703], [9.648, 5.656, 10.97], [7.409, 9.5, 13.442], [8.955, 9.348, 7.104], [6.996, 4.653, 14.796], [5.259, 4.156, 5.523], [0.513, 7.973, 12.057], [8.629, 9.916, 12.466], [1.613, 8.374, 13.129], [3.704, 0.676, 10.17], [8.765, 5.041, 12.145], [8.358, 6.497, 8.357], [4.541, 8.709, 11.476], [7.168, 2.356, 12.322], [4.137, 9.973, 12.456], [4.256, 7.725, 7.904], [8.877, 6.605, 9.896], [0.334, 6.394, 11.834], [6.817, 6.023, 8.281], [1.938, 0.969, 12.047], [9.554, 8.524, 12.65], [6.841, 6.317, 14.71], [5.218, 0.284, 9.694], [9.848, 2.943, 8.08], [9.446, 10.3, 8.318], [5.042, 7.437, 12.312], [4.066, 5.213, 5.901], [0.819, 1.791, 11.194], [5.896, 3.523, 7.933], [5.955, 1.586, 6.008], [10.474, 4.151, 5.79], [6.244, 3.152, 6.387], [1.408, 8.662, 8.14], [2.59, 8.597, 5.9], [10.284, 9.016, 6.178], [8.441, 7.936, 7.677], [7.18, 2.502, 10.725], [0.05, 0.574, 10.526], [6.064, 0.06, 6.621], [7.864, 3.404, 6.201], [1.165, 8.214, 6.607], [2.559, 4.74, 5.453], [1.379, 4.453, 7.956], [5.979, 1.576, 10.218], [4.016, 2.199, 12.489], [1.242, 4.994, 6.405], [0.971, 6.608, 6.436], [2.385, 6.548, 9.318], [9.498, 0.827, 14.882], [9.14, 0.413, 9.797], [5.627, 9.382, 10.429], [6.982, 4.031, 10.18], [9.262, 3.897, 6.865], [3.867, 6.323, 8.694], [3.265, 8.507, 10.472], [5.434, 0.229, 8.121], [4.122, 8.143, 6.306], [0.731, 8.496, 10.549], [6.134, 4.733, 8.994], [9.126, 5.378, 7.507], [7.634, 10.082, 6.464], [3.843, 5.244, 7.5], [7.407, 2.515, 17.262], [5.458, 7.688, 21.435], [5.457, 10.411, 21.242], [1.564, 9.116, 14.967], [8.957, 7.688, 21.434], [7.209, 5.202, 23.197], [0.143, 7.36, 17.705], [3.241, 3.419, 15.225], [8.96, 10.411, 21.242], [0.207, 2.761, 23.247], [8.957, 3.909, 22.824], [0.211, 2.309, 17.74], [2.196, 5.092, 15.523], [3.706, 5.202, 23.197], [8.956, 2.437, 21.434], [3.487, 7.657, 17.797], [3.707, 8.01, 23.249], [7.207, 2.76, 23.252], [8.791, 10.39, 19.157], [1.616, 8.583, 18.49], [1.93, 1.077, 17.555], [8.959, 9.158, 22.825], [0.208, 8.01, 23.248], [0.208, -0.047, 23.199], [8.9, 6.245, 17.497], [1.96, 4.818, 19.041], [4.061, 9.376, 18.639], [6.964, 9.339, 19.074], [6.985, 3.888, 18.8], [7.093, 8.962, 15.966], [0.274, 3.633, 19.355], [0.206, 5.203, 23.197], [1.958, 3.908, 22.823], [8.905, 4.897, 19.025], [7.23, 6.293, 19.613], [0.243, 0.828, 19.524], [7.207, -0.049, 23.199], [3.571, 6.336, 19.611], [9.124, 3.614, 17.458], [8.959, 5.162, 21.239], [5.267, 6.612, 17.673], [1.958, 10.411, 21.242], [5.458, 5.162, 21.241], [5.458, 2.437, 21.436], [5.666, 1.387, 17.508], [5.458, 3.909, 22.824], [7.207, 6.573, 21.723], [2.012, 6.162, 17.416], [0.022, 1.964, 15.402], [8.981, 1.128, 17.65], [1.958, 2.436, 21.434], [0.219, 7.434, 15.684], [3.708, 2.761, 23.25], [3.707, 1.322, 21.725], [5.412, 5.176, 19.117], [7.208, 8.01, 23.251], [1.957, 5.162, 21.24], [1.958, 9.158, 22.824], [7.263, 1.27, 19.644], [3.709, 1.184, 19.631], [0.207, 6.572, 21.722], [5.458, 9.158, 22.825], [0.206, 1.322, 21.724], [1.957, 7.688, 21.432], [3.707, -0.048, 23.2], [2.254, 0.384, 14.821], [3.871, 3.938, 18.627], [2.145, 10.405, 19.123], [0.22, 6.203, 19.46], [7.207, 1.322, 21.725], [3.707, 6.573, 21.723], [5.514, 0.225, 19.146], [8.495, 4.139, 14.619], [3.604, 6.082, 14.623], [9.341, 8.767, 18.168], [5.124, 6.249, 13.695], [5.819, 4.355, 13.645], [7.221, 7.686, 17.789], [7.986, 1.22, 15.374], [1.859, 2.266, 14.0], [9.781, 4.107, 13.348], [6.646, 10.454, 14.945], [10.014, 9.82, 15.268], [8.635, 7.924, 14.766], [5.63, 2.465, 13.351], [3.687, 2.331, 17.021], [5.398, 1.221, 14.672], [9.41, 0.644, 13.206], [0.862, 4.491, 14.247], [1.657, 3.724, 17.219], [3.024, 8.399, 16.073], [6.462, 3.888, 16.128]]}, "run_times": ["melt and quench of 2 cells with the learned potential PET-MAD, 64 runs (164 atoms): 1,965 to 5,488 s each on 4 vCPUs (AMD EPYC, Intel Xeon).", "r²SCAN relaxation, 127 runs (164 atoms): 103 to 983 s each on 16 vCPUs (AMD EPYC, Intel Xeon).", "HSE06 single point, 4 runs (164 atoms): 441 to 606 s each on 16 vCPUs (AMD EPYC)."]}